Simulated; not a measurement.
{"property": "core-level binding energies and their shifts (XPS)", "surface": "hydroxylated monoclinic HfO₂(-111), with 2.3 terminal OH and 2.3 bridging OH per nm²", "species": "SiMe2Cl2 (dichlorodimethylsilane), after a reaction on the surface. It is split into C2H6ClSi (bonded to the surface's Hf and O) and Cl (bonded to the surface's Hf). Within the adsorbate 1 Si–Cl bond opened. Within the slab 1 O–H bond opened and 1 O–H bond formed.", "structure_from": "r²SCAN+rVV10 in our DFT code relaxed it, after a search with a learned potential. That search was for the whole adsorbate and met this product on the way, so other products may lie lower, and the barrier to it wasn't calculated. In that functional it lies at -2.30 eV from the clean slab and the free adsorbate.", "series": ["Core levels of the products of the adsorption of the methylchlorosilanes on hydroxylated monoclinic HfO₂(-111), with 2.3 terminal OH and 2.3 bridging OH per nm², changing the number of Cl", "Core levels of the products of the adsorption of SiMe2Cl2 on hydroxylated crystalline oxides, changing the oxide", "Core levels of the products of the adsorption of SiMe2Cl2 on the metals, nitrides and oxides that meet in selective deposition, changing the surface", "Core levels of the products of the adsorption of SiMe2Cl2 on monoclinic HfO₂(-111), changing how the surface is ended"], "slab": "The slab was cut from the bulk crystal, with 3 trilayers, of which the lowest is held. Water was split on it, at places that were sought with the learned potential PET-MAD and ranked in r²SCAN+rVV10. Its back has the same ending, which is held too. Here its cell has 18 H, 78 O, 36 Hf, Si, 2 C and 2 Cl in all, on 1.31 nm², which makes 0.76 of the added species per nm². A terminal OH can lean over to bridge two Hf at almost no change of energy, so an adsorbate can move it. On the like face of ZrO₂ every OH is bridging.", "definition": "A binding energy is the energy that takes one electron out of that atom's core shell, with the other electrons relaxed and the nuclei held, as in the main line of an X-ray photoelectron spectrum (XPS). It counts from the clean face's vacuum level, with the substrate's own lines held where they are on the clean face, as spectra are aligned in practice. A measured spectrum counts from the sample's Fermi level, and so lies several eV lower, so it's the distances between the lines here, the substrate's included, that compare with one. A shift is this line less the other, so that a positive one is a higher binding energy. Its initial-state part is the change in the depth of the shell's Kohn–Sham level without a hole, and its final-state part is the rest, which is negative where the hole is better screened. Satellites, multiplets and vibrations are left out.", "method": "Plane-wave PAW DFT in VASP 6.6.1, in r²SCAN, HSE06 and PBEsol, all on that one structure, with a cutoff of 450 eV, real-space projectors, Gaussian smearing of 0.05 eV, the Γ point, and the Coulomb kernel cut off across the vacuum. The PAW files are H, O, Hf_sv_GW, Si_GW, C and Cl_GW. Each energy is the difference of two self-consistent total energies, with and without the hole (ΔSCF). The hole is spherical and has no spin, and the rest of the core is frozen. The runs have no spin. The electron leaves the slab. Our own classical correction turns the thin slab, with a hole in every cell, into a thick solid with one hole. It treats the hole as a charge in a layered dielectric (after Komsa and Pasquarello, Phys. Rev. Lett. 110, 095505, 2013), whose permittivity is the slab's own answer to a field in r²SCAN. With a hole the bands' fillings are held, with few or no empty bands, so VASP's warnings of too few bands and of their order are expected. The energy is minimised until a step gains under 3 meV, or for at most 16 steps (twice, if those still gain over 30), in PBEsol from the ground state's orbitals, and then in each other functional from the last one's. That aims at the state which grows out of the ground state, though where the hole pulls an empty level down, electrons can drift into it. Charges are Bader's, from critic2, and count the hole's own. They're only a rough guide to a shift, since a hole makes its atom's basin swell, and the border between two atoms of one element moves easily. So a species' gain of Bader electrons overstates what the hole draws from the slab, most of all where its atom is bonded to the surface. A bond here is a distance within about 0.4 Å of the sum of two covalent radii. For H that is 0.3 Å, so a line's fragment may be named without an H that bridges to the surface.", "scale": "The calculation gives only differences, so each functional is made to match one measured line of each element, which no shift depends on: Si 2p3/2 at 107.1 eV in SiH4 gas (our estimate from the 107.3 eV that Ozaki et al., 2016 give for Si 2p, which we take for the doublet's centre); Cl 2p3/2 at 207.39 eV in HCl gas (as given by Beach, 1985); C 1s at 290.84 eV in CH4 gas (as given by Wang and Chong, 2025); Hf 4f7/2 at 14.2 eV from the Fermi level in hafnium (as given by the X-Ray Data Booklet), with HSE06 made to match r²SCAN on HfCl4 gas instead; O 1s at 539.9 eV in H2O gas (as given by Ozaki et al., 2016). ", "known_errors": "Our lab check was on OH, water and small molecules on oxides, half of them on TiO₂. r²SCAN missed 14 measured shifts between two lines of one element in one sample by 0.30 eV on average, or 11% of their mean size (HSE06 by 0.31 eV and PBEsol by 0.29 eV), and by 1.1 at most, and had the right sign in 14 of the 14 of 0.2 eV or more. It missed 4 distances between lines of unlike elements by 0.34 eV on average, or 0.16% (HSE06 by 0.26 eV and PBEsol by 0.53 eV), and by 0.5 at most. That met our own marks. It had no case like this one, with such a species on this sort of substrate, so these values' errors may be larger. A transition metal's own line in a compound is less sure: r²SCAN missed 6 measured shifts of Ti, Cr, Fe and Co between gases by 0.45 eV on average, or 18% (HSE06 by 0.30 eV). The scale of Hf is set in a metallic crystal, and carries over to other materials less well. On such scales r²SCAN's binding energies of gases were off from measurements by -0.1 to +0.1 eV for Sn, -1.2 to -0.3 eV for Ti, -1.1 to -0.3 eV for Cr, +0.3 to +0.4 eV for Fe and +0.2 to +0.9 eV for Co (at most 0.3%), and no other element was tested. A distance between such a line and another element's has that error too, and shifts between like compounds should be surer. On the molecules by which we chose the PAW files, r²SCAN's shifts differed on average from those of all-electron PySCF, whose whole core relaxes, by 0.18 eV for Si (7%; 6 molecules; 0.11 eV in the final-state part alone), 0.09 eV for Cl (3%; 7 molecules; 0.03 eV in the final-state part alone), 0.05 eV for C (1%; 10 molecules; 0.03 eV in the final-state part alone), 0.04 eV for Hf (2%; 3 molecules; 0.25 eV in the final-state part alone) and 0.03 eV for O (2%; 8 molecules; 0.05 eV in the final-state part alone). In tests on a few insulators and semiconductors, a line moved by 0.03 eV on average and 0.16 at most with the holes twice as far apart, at the same coverage (21 holes, in PBEsol); by 0.03 eV on average and 0.10 at most with a thicker slab (9 holes, in PBEsol); by 0.01 eV on average and 0.08 at most with a finer k-mesh (15 holes, in PBEsol); by 0.03 eV on average and 0.13 at most with a cutoff of 600 eV and exact projectors (9 holes, in r²SCAN). Between our thin slabs of one compound, the distance of the substrate's own lines from each other varies by up to about 0.4 eV (0.7 in SrTiO₃). No shift of a surface species from a free molecule was checked against measurements, and such a one also has the error of the face's vacuum level. The lines are for this coverage, and include the field of the species in the other cells. In three PBEsol tests outside metals, a quarter of the coverage moved a line by 0.14 to 0.37 eV, or 14 to 27% of the species' change to the vacuum level. A line also depends on its structure: bonds 0.02 Å shorter moved one molecule's Hf 4f by 0.22 eV.", "substrate": {"about": "Its own lines are of a hole on one atom near the clean slab's middle, which is only 5 Å under its outermost atoms, moved by their initial-state shifts to the mean of that element's atoms there.", "binding_energy_eV": {"Hf 4f7/2": {"r²SCAN": 21.33, "HSE06": 21.31, "PBEsol": 20.97}, "O 1s": {"r²SCAN": 535.2, "HSE06": 535.2, "PBEsol": 535.35}}, "standard_deviation_of_those_atoms'_levels_in_r²SCAN_eV": {"Hf": 0.05, "O": 0.21}, "electronic_permittivity_in_the_slab's_middle_in_r²SCAN": 4.5, "change_of_the_vacuum_level_from_the_clean_face's_in_r²SCAN_eV": -0.07}, "lines": [{"line": "Si 2p3/2", "atom": "Si1", "which_is": "Si in C2H6ClSi, bonded to 2 C and Cl, and to O of the surface", "atoms_like_it_with_itself": 1, "bond_lengths_ang": {"C": [1.84, 1.86], "Cl": [2.15], "surface O": [1.61]}, "height_over_the_clean_face's_outermost_heavy_atom_ang": 1.5, "binding_energy_eV": {"r²SCAN": 106.63, "HSE06": 106.7, "PBEsol": 106.54}, "shifts": [{"from": "free SiMe2Cl2's Si bonded to 2 C and 2 Cl", "eV": {"r²SCAN": -1.43, "HSE06": -1.42, "PBEsol": -1.44}, "initial-state_part_in_r²SCAN_eV": -0.43, "final-state_part_in_r²SCAN_eV": -1.0}], "in_r²SCAN": {"bader_charge_without_and_with_the_hole_e": [2.91, 2.3], "species'_gain_of_bader_electrons_with_the_hole": 0.3, "correction_for_the_hole's_images_already_included_eV": 2.78}}, {"line": "Cl 2p3/2", "atom": "Cl2", "which_is": "Cl, bonded to Hf of the surface", "atoms_like_it_with_itself": 1, "bond_lengths_ang": {"surface Hf": [2.48]}, "hydrogen_bonds": ["accepted from O, 2.27 Å from the H"], "height_over_the_clean_face's_outermost_heavy_atom_ang": 0.9, "binding_energy_eV": {"r²SCAN": 202.91, "HSE06": 202.9, "PBEsol": 202.98}, "shifts": [{"from": "free SiMe2Cl2's Cl bonded to Si", "eV": {"r²SCAN": -2.91, "HSE06": -2.91, "PBEsol": -2.83}, "initial-state_part_in_r²SCAN_eV": -1.42, "final-state_part_in_r²SCAN_eV": -1.49}], "in_r²SCAN": {"bader_charge_without_and_with_the_hole_e": [-0.69, 0.05], "species'_gain_of_bader_electrons_with_the_hole": 0.22, "correction_for_the_hole's_images_already_included_eV": 2.61}}, {"line": "C 1s", "atom": "C3", "which_is": "C in C2H6ClSi, bonded to 3 H and Si", "atoms_like_it_with_itself": 2, "bond_lengths_ang": {"H": [1.09, 1.09, 1.09], "Si": [1.84]}, "height_over_the_clean_face's_outermost_heavy_atom_ang": 2.7, "binding_energy_eV": {"r²SCAN": 289.17, "HSE06": 289.21, "PBEsol": 289.23}, "shifts": [{"from": "free SiMe2Cl2's C bonded to 3 H and Si", "eV": {"r²SCAN": -1.35, "HSE06": -1.34, "PBEsol": -1.34}, "initial-state_part_in_r²SCAN_eV": -0.36, "final-state_part_in_r²SCAN_eV": -0.99}], "in_r²SCAN": {"bader_charge_without_and_with_the_hole_e": [-0.77, -1.41], "species'_gain_of_bader_electrons_with_the_hole": 0.15, "range_of_the_like_atoms'_initial-state_shifts_from_this_one_eV": [0.0, 0.33], "correction_for_the_hole's_images_already_included_eV": 2.95}}, {"line": "Cl 2p3/2", "atom": "Cl4", "which_is": "Cl in C2H6ClSi, bonded to Si, and to Hf of the surface", "atoms_like_it_with_itself": 1, "bond_lengths_ang": {"Si": [2.15], "surface Hf": [2.81]}, "height_over_the_clean_face's_outermost_heavy_atom_ang": 0.9, "binding_energy_eV": {"r²SCAN": 204.8, "HSE06": 204.79, "PBEsol": 204.76}, "shifts": [{"from": "free SiMe2Cl2's Cl bonded to Si", "eV": {"r²SCAN": -1.02, "HSE06": -1.02, "PBEsol": -1.05}, "initial-state_part_in_r²SCAN_eV": 0.34, "final-state_part_in_r²SCAN_eV": -1.36}], "in_r²SCAN": {"bader_charge_without_and_with_the_hole_e": [-0.77, -0.02], "species'_gain_of_bader_electrons_with_the_hole": 0.16, "correction_for_the_hole's_images_already_included_eV": 2.7}}, {"line": "Hf 4f7/2", "atom": "Hf5", "which_is": "surface Hf bonded to 6 O, and to Cl of the species", "atoms_like_it_with_itself": 2, "bond_lengths_ang": {"O": [1.99, 2.12, 2.15, 2.16, 2.19, 2.43], "species Cl": [2.48]}, "height_over_the_clean_face's_outermost_heavy_atom_ang": -1.5, "binding_energy_eV": {"r²SCAN": 21.42, "HSE06": 21.4, "PBEsol": 21.05}, "shifts": [{"from": "the substrate's own line", "eV": {"r²SCAN": 0.09, "HSE06": 0.1, "PBEsol": 0.08}, "initial-state_part_in_r²SCAN_eV": 0.0, "final-state_part_in_r²SCAN_eV": 0.09}], "in_r²SCAN": {"bader_charge_without_and_with_the_hole_e": [2.62, 2.75], "range_of_the_like_atoms'_initial-state_shifts_from_this_one_eV": [0.0, 0.11], "correction_for_the_hole's_images_already_included_eV": 2.39}}, {"line": "O 1s", "atom": "O6", "which_is": "surface O bonded to Hf, and to Si of the species", "atoms_like_it_with_itself": 1, "bond_lengths_ang": {"Hf": [2.05], "species Si": [1.61]}, "hydrogen_bonds": ["accepted from O, 2.10 Å from the H"], "height_over_the_clean_face's_outermost_heavy_atom_ang": 0.1, "binding_energy_eV": {"r²SCAN": 535.81, "HSE06": 535.77, "PBEsol": 535.89}, "shifts": [{"from": "the substrate's own line", "eV": {"r²SCAN": 0.6, "HSE06": 0.57, "PBEsol": 0.54}, "initial-state_part_in_r²SCAN_eV": -0.05, "final-state_part_in_r²SCAN_eV": 0.65}], "in_r²SCAN": {"bader_charge_without_and_with_the_hole_e": [-1.5, -0.87], "correction_for_the_hole's_images_already_included_eV": 2.6}}, {"line": "O 1s", "atom": "O7", "which_is": "surface O bonded to H and 3 Hf", "atoms_like_it_with_itself": 1, "bond_lengths_ang": {"H": [0.98], "Hf": [2.2, 2.33, 2.43]}, "hydrogen_bonds": ["donated to Cl, 2.27 Å from the H"], "height_over_the_clean_face's_outermost_heavy_atom_ang": -1.1, "binding_energy_eV": {"r²SCAN": 536.89, "HSE06": 536.9, "PBEsol": 536.87}, "shifts": [{"from": "the substrate's own line", "eV": {"r²SCAN": 1.69, "HSE06": 1.7, "PBEsol": 1.53}, "initial-state_part_in_r²SCAN_eV": 0.85, "final-state_part_in_r²SCAN_eV": 0.84}], "in_r²SCAN": {"bader_charge_without_and_with_the_hole_e": [-1.38, -0.89], "correction_for_the_hole's_images_already_included_eV": 2.42}}], "agreement_of_the_functionals": {"shifts_whose_sign_they_agree_on": 6, "shifts_whose_sign_they_disagree_on": 0, "other_shifts_within_0.1_eV_of_zero_in_one_or_more": 1, "their_mean_span": "0.06 eV, or 5% of the shifts' mean size"}, "clean_face's_top_atoms'_binding_energies_in_r²SCAN_eV": ["O bonded to H and Hf, 0.0 Å deep: 535.96", "Hf bonded to 7 O, 1.9 Å deep: 21.28", "Hf bonded to 7 O, 2.2 Å deep: 21.59", "O bonded to H and 2 Hf, 0.6 Å deep: 536.22", "O bonded to 3 Hf, 1.3 Å deep: 534.75", "O bonded to 3 Hf, 1.2 Å deep: 535.15", "Hf bonded to 6 O, 1.9 Å deep: 21.52", "O bonded to 4 Hf, 2.8 Å deep: 535.51", "O bonded to 3 Hf, 2.0 Å deep: 534.75", "O bonded to 3 Hf, 1.7 Å deep: 535.11", "O bonded to 3 Hf, 3.2 Å deep: 535.19"], "structure": {"about": "In Å, with z along the outward normal. The atoms with lines are numbered, and the rest of the species and the slab's nearest atoms follow.", "cell_ang": [[11.87, 0.0, 0.0], [-4.945, 11.033, 0.0], [0.0, 0.0, 25.0]], "atoms": ["Si1 0.00 0.00 0.00", "Cl2 3.54 1.52 -0.57", "C3 0.88 0.97 1.29", "Cl4 -1.62 1.31 -0.54", "Hf5 4.15 1.61 -2.97", "O6 0.81 -0.36 -1.35", "O7 3.16 -0.58 -2.59", "H 0.21 1.13 2.14", "H 1.77 0.44 1.64", "H 1.21 1.94 0.91", "C -0.84 -1.48 0.73", "H -0.11 -2.26 0.97", "H -1.59 -1.93 0.08", "H -1.34 -1.20 1.66", "H 3.16 -0.45 -1.63", "O 5.37 3.11 -3.42", "Hf 1.03 -0.05 -3.36", "H 0.05 -2.30 -1.64", "O 5.02 0.47 -4.53", "O 2.35 1.47 -4.16", "O 5.92 0.71 -2.14", "O 3.04 3.48 -2.71", "Hf 3.64 -2.58 -3.40", "O 1.57 -1.99 -4.07", "H 6.39 1.39 -1.60", "O -0.47 -2.98 -2.10", "O -0.90 -0.61 -3.43", "Hf -2.04 1.21 -3.32", "O 5.61 -1.95 -3.17", "H -3.96 3.08 -0.87", "O -0.01 1.78 -3.28", "O -2.43 3.26 -2.82", "O 8.62 -0.40 -2.66", "Hf -2.18 -2.21 -3.17", "Hf 6.81 -0.33 -3.69", "Hf 4.28 4.95 -3.41", "Hf 1.25 3.36 -3.69", "O 3.65 -2.70 -5.35"]}, "run_times": ["the ground state of a slab in VASP, in PBEsol and then r²SCAN and then HSE06, with its answer to a field (137 atoms): 3,519 s on 16 vCPUs (AMD EPYC).", "a core hole of a slab in VASP, in PBEsol and then r²SCAN and then HSE06, 7 runs (137 atoms): 2,235 to 3,358 s each on 16 vCPUs (AMD EPYC, Intel Xeon)."]}